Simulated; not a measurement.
{"formula": "Ba4PbF10", "space_group": "I4/mmm", "property": "electric field gradients and quadrupole couplings", "method": {"name": "r²SCAN", "program": "dft", "known_error": "In our tests on 74 crystals, 83 quadrupole couplings of various elements lay typically 10% from the measured ones, and within 25% four times in five, though small ones can be far off."}, "notes": ["The gradients are for atoms at rest. Vzz is the tensor's principal value of largest size. A coupling is the size of eQVzz/h, for the isotope's tabulated quadrupole moment Q (Stone, IAEA, INDC(NDS)-0833, 2021). A site's number counts its element's sites in the structure's order.", "Spin–orbit coupling is left out, which can move the gradients at and beside Pb. In our tests it moved some heavy elements' by next to nothing, and Bi's in Bi₂Se₃ by over half.", "We haven't compared a gradient at Pb with measurement, so the known error doesn't cover it.", "The remaining notes are on the crystal's structure and ground state.", "Without spin–orbit coupling, the gap in r²SCAN of a halide of Tl or Pb is typically about 10% too narrow.", "With spin–orbit coupling a gap in r²SCAN is usually too narrow, so it needn't be nearer the real one than the gap without."], "values": {"sites": {"Ba1": {"Vzz_1e21_V_per_m2": -1.24, "asymmetry": 0.0, "Vzz_axis": "along c", "isotope": "137Ba", "quadrupole_coupling_size_MHz": 7.07, "highest_NQR_line_MHz": 3.54}, "Ba2": {"Vzz_1e21_V_per_m2": -1.74, "asymmetry": 0.0, "Vzz_axis": "along c", "isotope": "137Ba", "quadrupole_coupling_size_MHz": 9.93, "highest_NQR_line_MHz": 4.96}, "Pb": {"Vzz_1e21_V_per_m2": 4.05, "asymmetry": 0.0}, "F1": {"Vzz_1e21_V_per_m2": 0.22, "asymmetry": 0.0}, "F2": {"Vzz_1e21_V_per_m2": 2.53, "asymmetry": 0.47}, "F3": {"Vzz_1e21_V_per_m2": 0.22, "asymmetry": 0.1}}}, "structure": {"cell": {"a": 4.34, "c": 30.702}, "sites": [["Ba", "4e", 0, 0, 0.1991], ["Ba", "4e", 0, 0, 0.4027], ["Pb", "2a", 0, 0, 0], ["F", "4d", 0, 0.5, 0.25], ["F", "8g", 0, 0.5, 0.0467], ["F", "8g", 0, 0.5, 0.1482]], "relaxed_in": "r²SCAN", "starting_structure": "a calculated one, made by putting other elements into a structure from the Materials Project or the Crystallography Open Database and relaxing it with the learned potential PET-OMat"}, "ground_state": {"method": "r²SCAN", "program": "dft", "energy_above_hull_meV_per_atom": 4, "magnetic_order": "none"}, "run_times": {"this_property": ["r²SCAN single point with electric field gradients (15 atoms, 144 k-points): 21 s on 4 vCPUs (Intel Xeon)."]}}